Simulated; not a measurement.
{"property": "capture of carriers at a defect's level", "host": "α-quartz SiO₂", "formula": "SiO2", "space_group": "P3_221", "defect": "C on a site of Si next to a vacancy of O", "symbol": "C_Si–v_O", "level": "(0/-1)", "method": "Every value is calculated by DFT, and not measured, in our plane-wave PAW DFT code. Each is under its method's name: the screened hybrid HSE06; DD-r²SCAN, which is r²SCAN with a share of 1/ε∞ = 0.417 of unscreened exact exchange; the middle-range hybrid HISS; or plain r²SCAN, whose gap is too narrow. The cell has 144 sites, on r²SCAN's lattice, with one mean-value k-point and smooth cutoffs centred on 510 eV (HSE06 and HISS) and 540 eV (DD-r²SCAN and r²SCAN). Each charge's start came from a search of many sites, shapes and spins in r²SCAN and HSE06, on an earlier build. HSE06 relaxed those starts. To find two states that a downhill path joins, one charge's structure is then given the other charge and relaxed. Each method relaxed both states at those spins, and followed each along the line through the minima, with closed shells kept unpolarised. Lower electronic states were searched for at both minima's structures, and not at the other points. The points take a looser SCF tolerance than the default, which moved a test's energy by under 0.2 meV. Where the carrier leaves its orbital on the defect, the difference of the two curves is extended as a straight line. Levels have Kumagai and Oba's correction (Phys. Rev. B 89, 195205), and count from that method's own band edges. The ions beyond the cell are added, as a second vibration that a point charge displaces, to the relaxation energies, Huang–Rhys factors, light, barriers and cross-sections. Cross-sections follow Alkauskas, Yan and Van de Walle (Phys. Rev. B 90, 075202), on each method's anharmonic curves. All take HSE06's electron–phonon coupling with the bands within 26 meV of the edge, uncorrected for the cell's charge, and a point charge's Sommerfeld factor at HSE06's harmonic mean mass. That analysis is by our own code. There is no spin–orbit coupling, dispersion term, vibrational entropy or narrowing of the gap by vibrations.", "lab_check": {"result": "This kind missed most of the marks that were set before it was compared with measurements. Only its levels passed. The figures are HSE06's, mostly for Si, Ge and GaN, and no gate oxide or silicon nitride was checked.", "levels": "Passed in HSE06 and DD-r²SCAN, and missed in the other two. 55 of 57 were found, and missed by 0.13 eV on average (10% of the gap), and by up to 0.67. DD-r²SCAN's missed by 0.13, HISS's by 0.18 and r²SCAN's by 0.28. Differences within a host missed by 0.14 eV, which is 90% of their mean size, though those over 0.2 eV had the right sign in 93% of pairs. The only three in oxides (Ga₂O₃ and ZnO) were all about 0.4 eV too shallow (34 to 71% of their depth). HSE06's gaps of GaN and AlN are 8% too narrow, and the other hybrids' 5 to 16% too wide. Oxides' gaps may be further off.", "relaxation_energies": "Missed. 20 were too large by 0.17 eV on average (53% of the measured mean), as an offset and not a factor, and the other hybrids' were larger still. In GaN about 0.07 eV of that comes from how the measured ones are defined. Changes within a host were good to 28%, and those over 0.1 eV had the right sign in 96% of pairs. Ten phonon energies were 37% too low, largely as they leave out the ions beyond the cell.", "light": "Missed. All 16 energies were too low, by 0.45 eV on average (17%; DD-r²SCAN's missed by 12% and HISS's by 11%) and by up to 1.3 in ZnO, though changes over 0.2 eV within a host all had the right sign. Ten widths in GaN were within 11% on average, but their order was unreliable.", "cross_sections": "Missed badly. 30 of 44 got a value. The 16 that release under three times their relaxation energy were off by a median factor of 10, and by up to 10⁵. The other 14 were off by a median factor of about 6,000, and by up to 10¹⁰ or more, nearly all too low, as were all 7 at attractive centres.", "barriers": "Missed. The cross-sections' own had a value for only 11, which missed by 0.02 eV on average, or as much as their size. Of the 16 classical barriers on the curves, 8 were under 0.1 eV, and the rest were 0.12 to 2.3 eV. So a high barrier or a small cross-section here doesn't show that the real capture is slow."}, "known_error": "A random sample, of 69 levels of 25 defects, was repeated in HSE06 in a cell about twice as large, at one k-point. In gaps over 2 eV the levels moved by 0.3% of the gap on average, the relaxation energies by 1.5% of their mean and the barriers by 5% of theirs. In narrower gaps those were 1.3%, 7% and 27%, the last mostly in a few cases. Cross-sections typically moved under twofold, but at worst by over 10⁵ (in Ge). By the later, fuller set of those repeats, about one in nine distances between the minima, and one in seven Huang–Rhys factors, moved by 10% or more. Searching 26 crossings in all coordinates changed their barriers by about 20% of their mean, and lowered 5 by over 0.1 eV. In a small cell, VASP's HSE06 repeated 172 sums of the two relaxation energies to 0.3% of their mean in the wider gaps, and to 0.5% in the narrower. In one more it ended in another electronic state, and was 55% higher. A barrier that rests on an extended curve is rough. Searching 61 defects again, with three times the random moves, found a lower state at 7 of their 183 stable charges (4%).", "definitions": "Q is the mass-weighted distance along the straight line from the higher charge's minimum (x = 0) to the lower's (x = 1). A charge's relaxation energy is its energy at the other's structure above its own minimum. Its phonon energy is from the cell's curvature along Q about that minimum, and its Huang–Rhys factor counts the phonons in its relaxation. A barrier on the curves is the least classical energy at which the two states meet, with the carrier at its band's edge. Tunnelling or a crossing off the line can make a real activation energy far lower, and a repulsive centre's field adds to it. Marcus's is (released − λ)²/4λ, for the mean relaxation energy λ, where the two are within twofold. A capture is inverted if it releases more than the final charge's relaxation energy. Light's energies are vertical ones, between the level and that band's edge. They're given where they lie in the gap and both charges keep the carrier on the defect, and don't show that it glows. A width is at half height, for a Gaussian. It takes one vibration along the line for all those in the cell, and so is narrower than they would give wherever soft and stiff ones both take part. A cross-section is for direct capture by many phonons alone, into one final structure, and is the coefficient over √(3kT/m), with the density-of-states mass. It leaves out capture through excited or hydrogen-like states, other vibrations, Auger capture and light, so a real one can be far larger. The carrier is taken to be in its band, though many oxides trap holes by themselves. A host's atom between the sites, with an empty site beside it, has sometimes just swung aside by about 1 Å, with its bonds whole. A small v is a vacancy.", "notes_with_values_in_HSE06_unless_they_name_another_method": ["Some of these results are doubtful; see the notes after them."], "band_gap_eV": {"HSE06": 7.82, "DD-r²SCAN": 10.58, "HISS": 8.97, "r²SCAN": 6.61}, "level_above_valence_band_eV": {"HSE06": 7.32, "DD-r²SCAN": 9.04, "HISS": 8.17, "r²SCAN": 6.27}, "distance_between_the_minima_u½Å": {"HSE06": 5.14, "DD-r²SCAN": 5.49, "HISS": 5.19, "r²SCAN": 8.53}, "longest_move_of_an_atom_Å": {"HSE06": 0.59, "DD-r²SCAN": 0.58, "HISS": 0.58, "r²SCAN": 0.97}, "part_of_each_relaxation_energy_from_ions_beyond_the_cell_eV": 0.33, "states": [{"charge": 0, "net_spin_μB": 0, "structure_in_HSE06": "One C lies on a 4-fold site of Si, with 3 O at 1.40 Å and 1 Si at 2.11 Å.", "relaxation_energy_eV": {"HSE06": 2.07, "DD-r²SCAN": 2.24, "HISS": 2.23, "r²SCAN": 2.1}, "phonon_energy_meV": {"HSE06": 25, "DD-r²SCAN": 25, "HISS": 26, "r²SCAN": 22}, "Huang_Rhys_factor": {"HSE06": 72.0, "DD-r²SCAN": 80.0, "HISS": 77.0, "r²SCAN": 83.0}}, {"charge": -1, "net_spin_μB": 1, "structure_in_HSE06": "One C lies on a 4-fold site of Si, with 3 O at 1.41 to 1.42 Å.", "relaxation_is_a_rough_one_from_an_extended_curve_in": "HSE06, DD-r²SCAN, HISS and r²SCAN", "relaxation_energy_eV": {"HSE06": 1.95, "DD-r²SCAN": 2.19, "HISS": 2.32, "r²SCAN": 1.9}, "phonon_energy_meV": {"HSE06": 26, "DD-r²SCAN": 25, "HISS": 27, "r²SCAN": 18}, "Huang_Rhys_factor": {"HSE06": 66.0, "DD-r²SCAN": 76.0, "HISS": 77.0, "r²SCAN": 88.0}}], "electron_capture": {"reaction": "C_Si–v_O(0) + e⁻ → C_Si–v_O(-1)", "centre": "neutral", "energy_released_eV": {"HSE06": 0.5, "DD-r²SCAN": 1.54, "HISS": 0.81, "r²SCAN": 0.34}, "barrier_rests_on_an_extended_curve_in": "HSE06, DD-r²SCAN, HISS and r²SCAN", "barrier_on_the_curves_eV": {"DD-r²SCAN": 0.07}, "Marcus's_barrier_eV": {"HSE06": 0.28, "DD-r²SCAN": 0.05, "HISS": 0.24, "r²SCAN": 0.35}, "absorbed_light_that_frees_the_carrier_eV": {"HSE06": 2.57, "DD-r²SCAN": 3.78, "HISS": 3.04, "r²SCAN": 2.43}, "direct_multiphonon_cross_section_at_300_K_cm²": {"HSE06": 7.8e-19, "DD-r²SCAN": 1.1e-14, "HISS": 4.7e-18}, "its_range_among_the_hybrids_in_decades": 4.1, "in_HSE06": {"coupling_eV_per_u½Å": 0.052, "coupling_taken_at": "C_Si–v_O(-1)", "Sommerfeld_factor_at_300_K": 1.0, "coefficient_at_300_K_cm³_per_s": 1.3e-11, "cross_section_cm²": {"150 K": 6.1e-22, "450 K": 1.4e-17}, "its_activation_energy_near_300_K_eV": 0.21}}, "hole_capture": {"reaction": "C_Si–v_O(-1) + h⁺ → C_Si–v_O(0)", "centre": "attractive", "energy_released_eV": {"HSE06": 7.32, "DD-r²SCAN": 9.04, "HISS": 8.17, "r²SCAN": 6.27}, "barrier_on_the_curves_eV": {"HSE06": "over 2.5", "DD-r²SCAN": "over 2.5", "HISS": "over 2.5", "r²SCAN": "over 2.5"}, "Marcus's_barrier_eV": {"HSE06": "over 2.5", "DD-r²SCAN": "over 2.5", "HISS": "over 2.5", "r²SCAN": 2.28}, "emitted_light_eV": {"HSE06": 5.25, "DD-r²SCAN": 6.8, "HISS": 5.93, "r²SCAN": 4.17}, "its_width_at_0_K_eV": {"HSE06": 0.64, "DD-r²SCAN": 0.66, "HISS": 0.67, "r²SCAN": 0.55}, "doubts_on_the_cross_section": "In HSE06 the capture releases over three times its relaxation energy, where one vibration gives far too little, and other routes usually take over. An attractive centre often captures much faster through its hydrogen-like states.", "direct_multiphonon_cross_section_at_300_K_cm²": {"HSE06": "under 1e-24", "DD-r²SCAN": "under 1e-24", "HISS": "under 1e-24"}, "in_HSE06": {"coupling_eV_per_u½Å": 0.016, "coupling_taken_at": "C_Si–v_O(-1)", "Sommerfeld_factor_at_300_K": 63.0}}, "agreement_between_methods": {"the_level_lies": {"in the gap's upper half": "HSE06, DD-r²SCAN, HISS and r²SCAN"}, "the_lower_barrier_on_the_curves_is": {"the electron's": "HSE06, DD-r²SCAN, HISS and r²SCAN"}, "the_electron's_capture_is": {"not inverted": "HSE06, DD-r²SCAN, HISS and r²SCAN"}, "the_hole's_capture_is": {"inverted": "HSE06, DD-r²SCAN, HISS and r²SCAN"}, "range_of_λ_among_the_hybrids_as_percent_of_its_mean": 12}, "atoms_in_HSE06": {"orbital_that_takes_the_carrier": "By Löwdin's projections at x = 0.4 and one k-point, which can make like atoms differ, it has 43% on Si1 (mostly p), 16% on C1 (mostly p) and 8% on O6 (mostly s), and 8% on the half of the atoms that is furthest from the defect.", "bonds_and_near_distances_that_change_most_Å_from_0_to_-1": ["Si1–C1 2.106 → 2.327", "Si1–O6 1.647 → 1.752", "Si1–O5 1.614 → 1.683", "O4–Si1 1.625 → 1.692", "Si3–O6 1.637 → 1.579", "Si2–O1 1.658 → 1.622"], "columns": "atom | place at x = 0, in Å from the defect's middle | move to x = 1, in Å | moments at x = 0 and 1, in μB | Bader charges likewise", "nearest_atoms": ["C1 | 0.00 0.00 0.00 | -0.05 -0.14 0.18 | 0.00 0.21 | 1.17 1.30", "O1 | 1.18 0.33 0.68 | 0.04 -0.13 0.05 | 0.00 0.01 | -1.43 -1.45", "O2 | 0.21 -1.04 -0.92 | -0.11 -0.20 0.22 | 0.00 0.01 | -1.45 -1.47", "O3 | -0.90 -0.48 0.96 | 0.09 -0.15 0.32 | 0.00 0.05 | -1.43 -1.44", "Si1 | -0.90 1.46 -1.22 | 0.15 0.03 -0.10 | 0.00 0.46 | 3.15 2.33", "Si2 | 2.23 -0.18 1.85 | 0.05 -0.04 0.02 | 0.00 0.00 | 3.34 3.34", "O4 | -1.99 0.60 -2.06 | 0.03 -0.05 0.03 | 0.00 0.02 | -1.67 -1.68", "O5 | -1.70 2.52 -0.30 | -0.01 0.00 -0.09 | 0.00 0.02 | -1.68 -1.69", "O6 | -0.08 2.35 -2.34 | -0.42 0.18 -0.37 | 0.00 0.09 | -1.67 -1.69", "Si3 | 0.23 3.69 -3.23 | -0.13 0.15 -0.14 | 0.00 0.02 | 3.35 3.34", "O7 | -0.90 4.09 -4.33 | 0.03 0.32 -0.21 | 0.00 0.01 | -1.68 -1.68"]}, "curves_in_HSE06": {"columns": "x | Q in u½Å | the cell's energy in eV above its own minimum, of C_Si–v_O(0) | of C_Si–v_O(-1). Brackets mark a point that the curve leaves out, as one charge's electrons are changing their state there or before it, and a dash one that wasn't obtained.", "points": ["-1.04 | -5.35 | 2.609 | (3.546)", "-0.78 | -4.02 | 1.416 | (2.390)", "-0.53 | -2.72 | 0.619 | (1.623)", "-0.27 | -1.40 | 0.156 | (1.177)", "0.00 | 0.00 | 0.000 | (1.007)", "0.20 | 1.03 | 0.077 | (0.927)", "0.40 | 2.06 | 0.298 | 0.652", "0.60 | 3.08 | 0.652 | 0.316", "0.80 | 4.11 | 1.133 | 0.082", "1.00 | 5.14 | 1.735 | 0.000", "1.26 | 6.49 | 2.702 | 0.145", "1.54 | 7.89 | 3.896 | 0.596", "1.83 | 9.38 | 5.363 | 1.389", "2.14 | 11.00 | 7.177 | 2.588"]}, "host_crystal": {"primitive_cell_Å": ["4.9192 0.0000 0.0000", "-2.4596 4.2602 0.0000", "0.0000 0.0000 5.4160"], "supercell_matrix": [[-2, 1, 0], [-2, -3, 0], [2, 1, 2]], "nearest_image_Å": 13, "means_over_directions_in_r²SCAN": {"optical_permittivity": 2.4, "static_permittivity": 4.5, "mean_longitudinal_optical_phonon_meV": 124}, "masses_of_one_band_and_valley_in_HSE06": {"electron": {"density_of_states": 0.49, "harmonic_mean": 0.49}, "hole": {"density_of_states": 4.2, "harmonic_mean": 3.0}}}, "notes_on_the_results": {"notes_with_values_in_HSE06_unless_they_name_another_method": ["This C_Si–v_O(-1) lies 0.65 eV above the lowest that was found at that charge, and so is metastable. The level between the two charges' lowest states is at 6.67 eV from the valence band's edge.", "In r²SCAN an atom ended over 0.25 Å from its start, so the values are for another structure than HSE06's.", "In r²SCAN an atom moves by over 0.6 Å, so one straight vibration describes the change only roughly.", "A level that involves a strongly relaxed state can depend on the cell. "]}, "run_times": ["HSE06 relaxation and search for lower electronic states in our DFT code, 4 runs (143 atoms): 16 to 34 s each on one H100.", "HSE06 in our DFT code: both charges' relaxations, the points of both curves, and the searches for lower electronic states (143 atoms): 119 s on one H100.", "HSE06 relaxation of the perfect supercell, and band edges in the primitive cell, in our DFT code (144 atoms): 15 s on one H200.", "HSE06 electron–phonon couplings with the band edges in our DFT code (143 atoms): 74 s on one H100.", "DD-r²SCAN in our DFT code: both charges' relaxations, the points of both curves, and the searches for lower electronic states (143 atoms): 201 s on one H100.", "DD-r²SCAN relaxation of the perfect supercell, and band edges in the primitive cell, in our DFT code (144 atoms): 14 s on one H200.", "HISS in our DFT code: both charges' relaxations, the points of both curves, and the searches for lower electronic states (143 atoms): 201 s on one H100.", "HISS relaxation of the perfect supercell, and band edges in the primitive cell, in our DFT code (144 atoms): 24 s on one H200.", "r²SCAN in our DFT code: both charges' relaxations, the points of both curves, and the searches for lower electronic states (143 atoms): 810 s on 32 vCPUs (AMD EPYC 9755).", "r²SCAN relaxation of the perfect supercell, and band edges in the primitive cell, in our DFT code (144 atoms): 10 s on 32 vCPUs (AMD EPYC)."]}